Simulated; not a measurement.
{"series": "Ions by the loss of Me from TiMeX2, in the gas", "what_changes": "the ligand X", "about": "These values are gathered from the members' own records, and the series may have further members that aren't given here. A pair of members is compared in the methods that have both. The methods disagree on it if two put it in opposite orders, each by more than any stated margin, and it's otherwise too close to tell if one is within that margin. Signs are counted likewise. A percentage is null where the mean size is within the margin. Agreement between methods doesn't show that they're right.", "quantities": [{"quantity": "the threshold at 0 K of dissociative attachment, with the electron on what is lost, in eV", "methods_and_checks": ["A threshold is the least energy that an electron has to bring for the parts at rest, with no barrier or resonance calculated, and a negative one means that the step gives out energy. Single points in PySCF, in a triple-zeta basis with diffuse functions (quadruple zeta for CCSD(T)), on ωB97X-D3(BJ) structures, with a shared spin–orbit shift and, unless the value is vertical, zero-point energy. A member may never have been made. Each ion has the lowest form that any start reached. Other isomers weren't searched for, and may lie lower. Thresholds of attachment aren't checked against measurements."], "members": [{"member": "e⁻ + TiCp2Me → TiCp2 + CH3⁻ (X = Cp)", "ωB97M-V": 2.03, "PBE0-D3(BJ)": 2.13, "r²SCAN-D4": 2.19, "B2GP-PLYP-D3(BJ)": 2.22}, {"member": "e⁻ + TiMeF2 → TiF2 + CH3⁻ (X = F)", "ωB97M-V": 2.72, "PBE0-D3(BJ)": 2.79, "r²SCAN-D4": 2.82, "B2GP-PLYP-D3(BJ)": 2.76, "CCSD(T)": 2.82}, {"member": "e⁻ + TiMeCl2 → TiCl2 + CH3⁻ (X = Cl)", "ωB97M-V": 2.42, "PBE0-D3(BJ)": 2.55, "r²SCAN-D4": 2.64, "B2GP-PLYP-D3(BJ)": 2.5, "CCSD(T)": 2.54}], "agreement": {"margin": 0.05, "all methods": {"on_each_member's_sign": {"agree": 3, "disagree": 0}, "on_each_pair's_order": {"agree": 3, "disagree": 0}}, "PBE0-D3(BJ) against ωB97M-V": {"on_each_member's_sign": {"agree": 3, "disagree": 0}, "on_each_pair's_order": {"agree": 3, "disagree": 0}, "mean_difference": 0.1, "mean_absolute_difference_as_percent_of_the_mean_size": 4.2, "mean_absolute_difference_in_changes_between_members_as_percent_of_their_mean_size": 8.7}, "r²SCAN-D4 against ωB97M-V": {"on_each_member's_sign": {"agree": 3, "disagree": 0}, "on_each_pair's_order": {"agree": 3, "disagree": 0}, "mean_difference": 0.16, "mean_absolute_difference_as_percent_of_the_mean_size": 6.7, "mean_absolute_difference_in_changes_between_members_as_percent_of_their_mean_size": 17.4}, "B2GP-PLYP-D3(BJ) against ωB97M-V": {"on_each_member's_sign": {"agree": 3, "disagree": 0}, "on_each_pair's_order": {"agree": 3, "disagree": 0}, "mean_difference": 0.103, "mean_absolute_difference_as_percent_of_the_mean_size": 4.3, "mean_absolute_difference_in_changes_between_members_as_percent_of_their_mean_size": 21.7}, "CCSD(T) against ωB97M-V": {"on_each_member's_sign": {"agree": 2, "disagree": 0}, "on_each_pair's_order": {"agree": 1, "disagree": 0}, "mean_difference": 0.11, "mean_absolute_difference_as_percent_of_the_mean_size": 4.3, "mean_absolute_difference_in_changes_between_members_as_percent_of_their_mean_size": 6.7}}}, {"quantity": "the threshold at 0 K of dissociative ionisation, in eV", "methods_and_checks": ["A threshold is the least energy that an electron has to bring for the parts at rest, with no barrier or resonance calculated, and a negative one means that the step gives out energy. Single points in PySCF, in a triple-zeta basis with diffuse functions (quadruple zeta for CCSD(T)), on ωB97X-D3(BJ) structures, with a shared spin–orbit shift and, unless the value is vertical, zero-point energy. A member may never have been made. Each ion has the lowest form that any start reached. Other isomers weren't searched for, and may lie lower. The check that follows covers only the members that are marked as within it. On 16 measured thresholds of dissociative ionisation (of halomethanes, three hydrides and three carbonyls), ωB97M-V is off by a mean of 0.25 eV (2.1%), which passes the limit of 3% that was set beforehand, as do its trends."], "members": [{"member": "e⁻ + TiCp2Me → TiCp2⁺ + CH3 + 2 e⁻ (X = Cp)", "ωB97M-V": 7.92, "PBE0-D3(BJ)": 7.8, "r²SCAN-D4": 7.79, "B2GP-PLYP-D3(BJ)": 7.85}, {"member": "e⁻ + TiMeF2 → TiF2⁺ + CH3 + 2 e⁻ (X = F)", "ωB97M-V": 10.62, "PBE0-D3(BJ)": 10.61, "r²SCAN-D4": 10.56, "B2GP-PLYP-D3(BJ)": 10.6, "CCSD(T)": 10.75}], "agreement": {"margin": 0.05, "all methods": {"on_each_member's_sign": {"agree": 2, "disagree": 0}, "on_each_pair's_order": {"agree": 1, "disagree": 0}}, "PBE0-D3(BJ) against ωB97M-V": {"on_each_member's_sign": {"agree": 2, "disagree": 0}, "on_each_pair's_order": {"agree": 1, "disagree": 0}, "mean_difference": -0.065, "mean_absolute_difference_as_percent_of_the_mean_size": 0.7, "mean_absolute_difference_in_changes_between_members_as_percent_of_their_mean_size": 4.1}, "r²SCAN-D4 against ωB97M-V": {"on_each_member's_sign": {"agree": 2, "disagree": 0}, "on_each_pair's_order": {"agree": 1, "disagree": 0}, "mean_difference": -0.095, "mean_absolute_difference_as_percent_of_the_mean_size": 1.0, "mean_absolute_difference_in_changes_between_members_as_percent_of_their_mean_size": 2.6}, "B2GP-PLYP-D3(BJ) against ωB97M-V": {"on_each_member's_sign": {"agree": 2, "disagree": 0}, "on_each_pair's_order": {"agree": 1, "disagree": 0}, "mean_difference": -0.045, "mean_absolute_difference_as_percent_of_the_mean_size": 0.5, "mean_absolute_difference_in_changes_between_members_as_percent_of_their_mean_size": 1.9}}}]}